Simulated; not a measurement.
{"formula": "Co3Pt5", "space_group": "P4/mmm", "property": "surface energy and work function", "of": {"face": "(0 0 1)", "terminations": ["Pt, with Co at 1.80 Å, Pt at 3.61 Å and Pt at 5.73 Å beneath it as cut", "Pt, with Co at 1.79 Å, Pt at 3.65 Å and Co at 5.50 Å beneath it as cut"]}, "method": {"name": "r²SCAN on a slab", "program": "dft", "known_error": "In our r²SCAN tests on four faces of Fe and Ni, work functions were 0.25 to 1.0 eV too low, and Fe's mean surface energy matched measurement; other magnets' are untested."}, "notes": ["The slab was started in the crystal's magnetic order, and no other was tried at the face.", "The surface stress is rough: in our test on one face of a metal, it went from 0.8 to 1.9 N/m with the mesh and the thickness.", "The moments are sizes, for each element's outermost atoms, however deep those lie. Each is within a sphere whose radius is about 0.4 of its atom's shortest bond, so a change in that bond at the face changes the value by that alone.", "The cut breaks 54.7 Pt–Pt (2.86 Å) bonds per nm², for the two new faces together.", "The slab's two sides differ, so its energy and stress are their means, and any pair of numbers is in the order of the terminations.", "The slab is bare and stoichiometric. A learned potential (PET-OMat) chose its cut and starting positions, from which r²SCAN relaxed it, with its middle held. A reconstruction may have been missed, and no other thickness was tried.", "The values leave out spin–orbit coupling.", "The remaining notes are on the crystal's structure and ground state.", "r²SCAN can give a metal moments that are too large, or that the real one lacks, and can choose the wrong order."], "structure": {"cell": {"a": 2.704, "c": 15.154}, "sites": [["Co", "1a", 0, 0, 0], ["Co", "2h", 0.5, 0.5, 0.3775], ["Pt", "1b", 0, 0, 0.5], ["Pt", "2g", 0, 0, 0.2593], ["Pt", "2h", 0.5, 0.5, 0.1191]], "relaxed_in": "r²SCAN", "starting_structure": "a calculated one from the Alexandria database", "slab": {"atoms": 8, "thickness_A": 15.2, "surface_cell": {"a": 2.7, "b": 2.7, "gamma": 90.0}}}, "values": {"mean_surface_energy_J_per_m2": 1.63, "work_function_eV": [5.21, 5.17], "mean_tensile_surface_stress_averaged_over_directions_N_per_m": 2.0, "outer_atoms_move_out_from_slab_middle_A": [{"Pt": -0.02}, {"Pt": -0.01}], "moment_within_spheres_of_topmost_atoms_μB": [{"Pt": 0.33, "Co": 2.26}, {"Pt": 0.35, "Co": 2.26}], "their_moment_within_spheres_in_the_crystal_μB": [{"Pt": 0.32, "Co": 2.26}, {"Pt": 0.33, "Co": 2.24}]}, "ground_state": {"method": "r²SCAN", "program": "dft", "energy_above_hull_meV_per_atom": 0, "magnetic_order": "ferromagnetic"}, "run_times": {"this_property": ["The learned potential PET-OMat, first guess at the structure, which DFT may not use (8 atoms): 7 s on 4 vCPUs (AMD EPYC).", "The learned potential PET-OMat, screening and relaxations of candidate slabs, 3 runs (at most 96 atoms): from 29 s (1 face) to 2.6 min (15 faces) on 16 vCPUs, summing to 3.6 min.", "r²SCAN relaxation in a fixed cell, 4 runs (spin-polarised, cell with vacuum): from 19 s (8 atoms, 196 k-points, 5 steps) to 2.6 min (40 atoms, 28 k-points, 5 steps) on 16 vCPUs (AMD EPYC), summing to 6.5 min.", "r²SCAN single point, 6 runs (spin-polarised): from 22 s (8 atoms, 2,000 k-points) to 2.8 min (32 atoms, 80 k-points, cell with vacuum) on 16 vCPUs (AMD EPYC), summing to 8.8 min.", "r²SCAN single point (8 atoms, 400 k-points, spin-polarised, cell with vacuum): 57 s on 4 vCPUs (AMD EPYC).", "Together these used 5.1 vCPU-hours.", "These runs were for 4 cuts of its faces together."]}}